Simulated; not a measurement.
{"formula": "AgGa2AsSe2", "space_group": "I-4m2", "property": "lattice thermal conductivity", "of": {"temperature_K": 300}, "method": {"name": "the phonons' Boltzmann equation with three-phonon, four-phonon and isotope scattering, and wave-like tunnelling between branches, on forces from r²SCAN+rVV10", "program": "The DFT code, phono3py 4.13 and FourPhonon 1.3, with our own scripts for the force constants", "known_error": "In our test of r²SCAN near 300 K on 44 crystals that are bonded in three dimensions, it lay typically 13% above single crystals' measured values and 50% above polycrystals', and one in ten was off by a factor of 2."}, "notes": ["The crystal is taken as perfectly ordered, and any mixing of its elements on one kind of site, as in a solid solution, would usually lower the conductivity, and greatly if their masses differ widely.", "The conductivity is a mean over directions, for the perfect lattice as it is at 0 K, whether or not that survives to this temperature.", "The force constants were fitted to the forces in 156 randomly displaced supercells, with Born charges found by perturbation theory with r²SCAN.", "The strongest bonds set the cubic forces' share, which says little of a loosely held atom.", "The carriers' medians are weighted by the heat that each mode carries, and that of the free path needn't be the product of the other two. These medians follow whichever modes still carry the heat, so more scattering can raise them.", "The carriers' speed along a direction is only its part that way, and the figures that name no direction are of the mean.", "Branches are counted from the lowest at each wavevector.", "The phonons' mesh has 2,166 wavevectors, and a listed mode's share of the heat is that of all its equivalent wavevectors together. The modes nearest Γ also stand for the longer waves that the mesh misses, so their shares, and those of the lowest frequencies, depend on the mesh. The four-phonon rates are sampled at random, so the lifetime and share of a mode that is scattered mostly that way can be far off.", "Tunnelling between branches is in the conductivity, and is left out of the shares of the heat and of the medians.", "The grains' walls are taken to scatter every phonon. The values by axis within one grain have the bulk crystal's tunnelling.", "Wavevectors q are in the reciprocal axes of the conventional cell.", "The remaining notes are on the crystal's structure and ground state.", "r²SCAN+rVV10 puts Cu's and Ag's filled d levels too high, so such a compound's gap is typically 0.6 to 1.1 eV too narrow, and can close."], "structure": {"cell": {"a": 3.963, "c": 18.236}, "sites": [["Ag", "2a", 0, 0, 0], ["Ga", "4e", 0, 0, 0.3273], ["As", "2c", 0, 0.5, 0.25], ["Se", "4f", 0, 0.5, 0.5946]], "relaxed_in": "r²SCAN+rVV10", "starting_structure": "a calculated one, made by putting other elements into a structure from the Materials Project or the Crystallography Open Database and relaxing it with the learned potential PET-OMat"}, "values": {"conductivity_W_per_m_K": 1.7, "conductivity_by_axis_W_per_m_K": {"a": 2.2, "b": 2.2, "c": 0.73}, "isotopically_pure_conductivity_W_per_m_K": 1.8, "conductivity_in_100_nm_grains_W_per_m_K": 1.4, "conductivity_by_axis_within_one_100_nm_grain_W_per_m_K": {"a": 1.9, "b": 1.9, "c": 0.52}, "frequency_below_which_heat_is_carried_in_100_nm_grains_cm-1": {"50%": 66, "90%": 172}, "percent_of_heat_by_the_lowest_three_branches_in_100_nm_grains": 29, "lattice_thermal_diffusivity_mm2_per_s": 1.1, "isochoric_heat_capacity_MJ_per_m3_K": 1.64, "heat_carriers": {"median_free_path_nm": 10, "median_speed_km_per_s": 1.6, "median_lifetime_ps": 5.2, "percent_of_heat_capacity_that_carries_half_the_heat": 3.0}, "heat_carriers_along_the_best_direction": {"median_speed_km_per_s": 1.5, "median_lifetime_ps": 5.1, "percent_of_heat_capacity_that_carries_half_the_heat": 2.0}, "heat_carriers_along_the_worst_direction": {"median_speed_km_per_s": 1.4, "median_lifetime_ps": 25, "percent_of_heat_capacity_that_carries_half_the_heat": 0.08}, "frequency_below_which_heat_is_carried_cm-1": {"50%": 56, "90%": 148}, "percent_of_heat_by_frequency_cm-1": {"0 to 25": 24, "25 to 50": 19, "50 to 75": 26, "75 to 100": 17, "100 to 125": 3, "125 to 150": 1, "150 to 175": 2, "175 to 200": 1, "200 to 225": 1, "225 to 250": 2, "over 250": 4}, "percent_of_heat_by_branch": {"1": 12, "2": 15, "3": 13, "4": 17, "5": 16, "6": 9, "7 to 18": 19}, "modes_that_carry_the_most_heat": [{"branch": 1, "at": "q = (1/19, 0, 0)", "equivalent_wavevectors": 4, "frequency_cm-1": 7, "speed_km_per_s": 1.6, "lifetime_ps": 410, "percent_of_heat": 5.2}, {"branch": 2, "at": "q = (1/19, 0, 0)", "equivalent_wavevectors": 4, "frequency_cm-1": 9, "speed_km_per_s": 2.1, "lifetime_ps": 160, "percent_of_heat": 3.5}, {"branch": 3, "at": "q = (0, 0, 1/3)", "equivalent_wavevectors": 2, "frequency_cm-1": 25, "speed_km_per_s": 4.1, "lifetime_ps": 31, "percent_of_heat": 2.0}, {"branch": 3, "at": "q = (1/19, 0, 0)", "equivalent_wavevectors": 4, "frequency_cm-1": 19, "speed_km_per_s": 3.7, "lifetime_ps": 25, "percent_of_heat": 1.8}, {"branch": 2, "at": "q = (1/19, 0, 1/3)", "equivalent_wavevectors": 8, "frequency_cm-1": 15, "speed_km_per_s": 1.8, "lifetime_ps": 40, "percent_of_heat": 1.4}, {"branch": 2, "at": "q = (2/19, 1/19, 0)", "equivalent_wavevectors": 8, "frequency_cm-1": 21, "speed_km_per_s": 2.2, "lifetime_ps": 37, "percent_of_heat": 1.4}, {"branch": 5, "at": "q = (2/19, 1/19, 1/3)", "equivalent_wavevectors": 16, "frequency_cm-1": 54, "speed_km_per_s": 3.7, "lifetime_ps": 5.1, "percent_of_heat": 1.1}, {"branch": 1, "at": "q = (1/19, 0, 1/3)", "equivalent_wavevectors": 8, "frequency_cm-1": 13, "speed_km_per_s": 1.4, "lifetime_ps": 44, "percent_of_heat": 1.1}], "heat_capacity_weighted_anharmonic_linewidth_percent_of_frequency": 3.9, "cubic_forces_at_classical_thermal_displacements_percent_of_harmonic": 20, "four_phonon_percent_of_heat_carrying_phonons_scattering": 26, "tunnelling_percent_of_conductivity": 6}, "ground_state": {"method": "r²SCAN+rVV10", "program": "dft", "energy_above_hull_meV_per_atom": 24, "magnetic_order": "none"}, "notes_on_the_results": {"notes": ["The conductivity would be 39% higher without four-phonon scattering, and 2% lower in the relaxation-time approximation.", "Our own correction for the longest sound waves, which phono3py's mesh samples poorly, gives 7% of the conductivity.", "Tunnelling isn't calculated again for the mean values without four-phonon scattering, with one isotope of each element and in grains, but is held at 0.11 W/(m K).", "By the fitted force constants, the lowest optical mode at Γ is 33 cm⁻¹, moving the atoms mostly perpendicular to c, with 51% of its kinetic energy on Ag, 22% on Se and 18% on Ga; and the lowest mode of the waves that double the cell, at the zone-boundary point q = (0, 0, 1), is 21 cm⁻¹, moving the atoms mostly perpendicular to c, with 51% of its kinetic energy on Ag, 28% on Se and 14% on Ga. Under 40 cm⁻¹ the fit can be off by tens of cm⁻¹, and can hide a weak instability.", "A separate calculation of its harmonic spectrum, by frozen waves, found no imaginary mode at its own wavevectors."]}, "run_times": {"this_property": ["Drawing of randomly displaced supercells: 1 s on 4 vCPUs (Intel Xeon).", "r²SCAN+rVV10 single point, 80 runs: from 23 s (18 atoms, 45 k-points) to 4.8 min (30 atoms, 4×4×4 k-mesh) on 4 vCPUs, summing to 89 min.", "r²SCAN+rVV10 single point, 66 runs: from 9 s (18 atoms, 45 k-points) to 47 s (30 atoms, 4×4×4 k-mesh) on 16 vCPUs, summing to 22 min.", "r²SCAN+rVV10 single point, 14 runs: from 3 s (24 atoms, 50 k-points) to 4 s (30 atoms, 42 k-points) on one H100 GPU, summing to 49 s.", "r²SCAN DFPT permittivity and Born charges with their ground state (6 atoms, 256 k-points, further k-points of its own for the field's response): 28 s on 16 vCPUs (AMD EPYC).", "phono3py and FourPhonon, phonon Boltzmann transport with three-phonon scattering and randomly sampled four-phonon processes, after a fit of force constants to given forces (6 atoms, 2,166 three-phonon q-points): 3.3 min on 16 vCPUs (AMD EPYC).", "Together these used 13 vCPU-hours and 49 s of an H100."]}}